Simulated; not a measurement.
{"formula": "AgGaTeS", "space_group": "I2_12_12_1", "property": "second-order optical susceptibility", "method": {"name": "r²SCAN perturbation theory to third order, for the electrons at low frequency with the ions held, on the structure from r²SCAN+rVV10", "program": "The DFT code, with our own scripts for the figures over directions", "known_error": "In our tests on CdTe, ZnGeP₂, GaAs and ZnO, whose gaps in r²SCAN are under 1.5 eV, the largest entries were 1.2, 1.2, 1.35 and 3.2 times those measured with infrared light (ZnO's by Zu et al., arXiv:2304.14532), and a smaller entry was far rougher."}, "notes": ["The response has local fields but no excitons, and keeps r²SCAN's own gap, which is about 1.1 eV on its k-mesh, though a mesh can miss the band edges.", "d is half of χ⁽²⁾, in Voigt's notation with x, y and z along a, b and c. Symmetry, and Kleinman's at low frequency, gives the entries that aren't listed, and all change sign in the inverted crystal.", "A powder's d is Kurtz and Perry's root mean square over orientations, which ignores phase matching. The largest d is a size, without its sign.", "The values leave out spin–orbit coupling.", "The remaining notes are on the crystal's structure and ground state.", "r²SCAN+rVV10 puts Cu's and Ag's filled d levels too high, so such a compound's gap is typically 0.6 to 1.1 eV too narrow, and can close."], "caution": "Some of these results are doubtful; see the notes after them.", "values": {"powder_d_pm_per_V": 32.8, "largest_d_with_pump_and_harmonic_polarised_alike_pm_per_V": 44.8, "light_polarised_for_that_d": "at θ = 55° from z and φ = 45° from x", "d_pm_per_V": {"d14": -38.8}, "refractive_indices_for_light_polarised": {"along a": 2.794, "along b": 2.858, "along c": 2.816}, "miller_ratio_pm_per_V": 0.097}, "structure": {"cell": {"a": 5.803, "b": 6.272, "c": 11.094}, "sites": [["Ag", "4c", 0, 0.25, 0.0898], ["Ga", "4c", 0, 0.25, 0.6168], ["Te", "4a", 0.2521, 0, 0.25], ["S", "4b", 0.25, 0.5513, 0]], "relaxed_in": "r²SCAN+rVV10", "starting_structure": "a calculated one from the Open Quantum Materials Database"}, "ground_state": {"method": "r²SCAN+rVV10", "program": "dft", "energy_above_hull_meV_per_atom": 34, "magnetic_order": "none"}, "notes_on_the_results": {"notes": ["Miller's ratio is the powder's d over the cube of the mean linear susceptibility. The run bounds its own numerical error at 0.01 pm/V in an entry of d.", "A polar vibration, at 17i cm⁻¹, is too near zero to tell whether the crystal would distort."]}, "run_times": {"this_property": ["r²SCAN DFPT Raman tensors and χ⁽²⁾ with their ground state (8 atoms, 4×4×4 k-mesh, 9×9×9 k-mesh for the density and further k-points of its own for the field's response): 6.2 min on 16 vCPUs (AMD EPYC)."]}}